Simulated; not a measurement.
{"formula": "AgBi2CuO2Se2", "space_group": "P-4m2", "property": "Raman spectrum", "method": {"name": "harmonic modes at Γ, from force constants, Born charges and Raman tensors by perturbation theory in r²SCAN, with Placzek's formula for a powder's areas at 532 nm and 300 K, off resonance", "program": "The DFT code, with our own scripts for the modes, their symmetries and their areas", "known_error": "In our tests on 40 insulators, half of 110 measured Raman lines were met within 1.4%, and nine in ten within 7%; none of those crystals had an imaginary mode at Γ."}, "notes": ["Strongest means of largest area. Widths aren't calculated, and a narrow line may stand taller.", "A mode whose frequency is imaginary or zero has no Raman strength.", "Only a few kinds of bond are examined in naming a mode's motion, so it may also stretch others.", "A negative frequency is an imaginary one.", "Copper's filled 3d levels lie too high in r²SCAN, which often makes the gap far too narrow, so the electrons' response may be several times too large.", "The vibrations are calculated without spin–orbit coupling, which can shift them with such heavy atoms.", "Stability away from Γ wasn't calculated.", "The remaining notes are on the crystal's structure and ground state.", "r²SCAN binds monovalent Cu in oxides too weakly against divalent Cu and the metal, by about 0.1 eV for each Cu atom in our test against measurement. So it makes Cu₂O unstable against CuO and Cu, though the real one is stable.", "The ground state's two gaps alone don't show whether spin–orbit coupling has inverted the bands.", "r²SCAN puts Cu's and Ag's filled d levels too high, so such a compound's gap is typically 0.6 to 1.1 eV too narrow, and can close.", "With spin–orbit coupling a gap in r²SCAN is usually too narrow, unless the bands are inverted, so it needn't be nearer the real one than the gap without."], "caution": "Some of these results are doubtful; see the notes after them.", "structure": {"cell": {"a": 3.949, "c": 9.36}, "sites": [["Ag", "1a", 0, 0, 0], ["Bi", "2g", 0, 0.5, 0.367], ["Cu", "1b", 0.5, 0.5, 0], ["O", "1c", 0.5, 0.5, 0.5], ["O", "1d", 0, 0, 0.5], ["Se", "2g", 0, 0.5, 0.8104]], "relaxed_in": "r²SCAN", "starting_structure": "a calculated one from the Open Quantum Materials Database"}, "values": {"lines_allowed_by_symmetry": 14, "strongest_line_cm-1": null, "strongest_line_percent_of_area": null, "strongest_line_efficiency_1e-9_per_cm_per_sr": null, "total_efficiency_1e-9_per_cm_per_sr": null, "lines": [{"frequency_cm-1": -46, "symmetry": "E", "area_percent_of_strongest": null, "kinetic_energy_and_motion": "Se 64%, Ag 16%, Cu 15%"}, {"frequency_cm-1": 35, "symmetry": "E", "area_percent_of_strongest": null, "kinetic_energy_and_motion": "Bi 44%, Se 22%, Ag 22%"}, {"frequency_cm-1": 42, "symmetry": "B2", "area_percent_of_strongest": null, "kinetic_energy_and_motion": "Cu 59%, Ag 22%"}, {"frequency_cm-1": 60, "symmetry": "E", "area_percent_of_strongest": null, "kinetic_energy_and_motion": "Bi 98%"}, {"frequency_cm-1": 79, "symmetry": "B2", "area_percent_of_strongest": null, "kinetic_energy_and_motion": "Bi 39%, Cu 31%, Se 21%"}, {"frequency_cm-1": 97, "symmetry": "E", "area_percent_of_strongest": null, "kinetic_energy_and_motion": "Cu 57%, Se 29%"}, {"frequency_cm-1": 140, "symmetry": "E", "area_percent_of_strongest": null, "kinetic_energy_and_motion": "Se 58%, Ag 34%"}, {"frequency_cm-1": 144, "symmetry": "B2", "area_percent_of_strongest": null, "kinetic_energy_and_motion": "Ag 55%, Se 40%"}, {"frequency_cm-1": 147, "symmetry": "A1", "area_percent_of_strongest": null, "kinetic_energy_and_motion": "Bi 81%, Se 19%"}, {"frequency_cm-1": 171, "symmetry": "A1", "area_percent_of_strongest": null, "kinetic_energy_and_motion": "Se 81%, Bi 19%"}, {"frequency_cm-1": 243, "symmetry": "E", "area_percent_of_strongest": null, "kinetic_energy_and_motion": "O 92%; stretches Bi–O"}, {"frequency_cm-1": 355, "symmetry": "B2", "area_percent_of_strongest": null, "kinetic_energy_and_motion": "O 100%; stretches Bi–O"}, {"frequency_cm-1": 409, "symmetry": "E", "area_percent_of_strongest": null, "kinetic_energy_and_motion": "O 100%; stretches Bi–O"}, {"frequency_cm-1": 412, "symmetry": "B2", "area_percent_of_strongest": null, "kinetic_energy_and_motion": "O 92%; stretches Bi–O"}], "optical_modes_by_where_symmetry_allows_them": {"Raman": "2A1", "Raman and infrared": "5B2 + 7E"}, "mean_electronic_permittivity": 11.82}, "ground_state": {"method": "r²SCAN", "program": "dft", "energy_above_hull_meV_per_atom": 27, "magnetic_order": "none"}, "notes_on_the_results": {"notes": ["Its lines under 50 cm⁻¹ aren't counted among the strongest, in the shares or in the efficiencies. They lie close to the laser's own line, and their areas go nearly as the inverse square of an unsure frequency. As calculated, and in percent of the strongest line above 50 cm⁻¹, those areas are 7 at 35 and 16 at 42 cm⁻¹.", "By the unsettled areas, the line of largest area above 50 cm⁻¹, at 60 cm⁻¹ and of symmetry E, has an efficiency of 17942 × 10⁻⁹ per cm and steradian, and 45% of the area of all the transverse lines above 50 cm⁻¹. Together, they have 39688 × 10⁻⁹ per cm and steradian.", "The line at 171 cm⁻¹ is 66% as strong as the strongest, so the calculation's error could make them change places.", "No strongest line or area counts as a value, since the structure is unstable as calculated.", "For the three strongest lines above 50 cm⁻¹ by the unsettled areas, the sites with at least 15% of the kinetic energy are: Bi (98%) in the E line at 60 cm⁻¹; Se (81%) and Bi (19%) in the A1 line at 171 cm⁻¹; O1 (50%) and O2 (50%) in the E line at 409 cm⁻¹. An element's sites are numbered in the structure's order.", "With a least direct gap of only 0.81 eV in r²SCAN, the Raman strengths are rough, and in our test a gap of 1.2 eV gave ZnO the wrong strongest line. They grow fast as a gap narrows, so any error in the gap shows in them, and a laser of 2.33 eV that is near the real gap, or above it, gives other strengths, by resonance.", "An imaginary frequency means that in r²SCAN the crystal would distort along that vibration. Moving the atoms along the vibration at 46i cm⁻¹ would lower the space group to Pm or C2, or further, depending on how its components are combined.", "Polar modes are given at their transverse frequencies, with only the Raman area that is scattered within about 15 cm⁻¹ of those. Their longitudinal and oblique waves scatter at other frequencies, up to 491 cm⁻¹, and are left out of the lines, the total and the shares."]}, "run_times": {"this_property": ["r²SCAN DFPT Γ-point phonons, permittivity and Born charges with their ground state (8 atoms, 144 k-points, 486-point k-mesh for the density and further k-points of its own for the field's response): 6.6 min on 16 vCPUs (Intel Xeon).", "r²SCAN DFPT Raman tensors and χ⁽²⁾ with their ground state (8 atoms, 108 k-points, 1,176-point k-mesh for the density and further k-points of its own for the field's response): 12 min on 16 vCPUs (Intel Xeon).", "Together these used 5.0 vCPU-hours."]}}